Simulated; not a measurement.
{"formula": "AlSb", "space_group": "P4_2/mnm", "property": "band gap", "method": {"name": "HSE06, without phonons or spin–orbit coupling, but for the values that name the coupling", "program": "dft", "known_error": "In our tests on 150 semiconductors to which it gave 1 to 4 eV, HSE06 missed the measured gap by 0.3 eV on average, and was up to about 1 eV too narrow in ionic ones."}, "notes": ["HSE06's band edges were sought on its k-mesh, at points where the ground state's bands lie at or near their edges, and where its own levels pointed to a narrower gap. So a place that symmetry doesn't fix is usually taken from those bands, and is only rough.", "The change that spin–orbit coupling makes to the gap is from HSE06 made self-consistent with it.", "In our tests on 16 gaps under 4 eV, HSE06 with the coupling was 0.2 eV narrower than measured on average, and it can be 1 eV narrower in an ionic crystal.", "Coordinates of k are in the reciprocal axes of the conventional cell."], "values": {"band_gap_eV": 1.35, "gap_type": "indirect", "valence_top_at": "near k = (0.06, 0.06, 0)", "conduction_bottom_at": "A", "least_direct_gap_eV": 1.53, "least_direct_gap_at": "Γ", "band_gap_with_spin_orbit_eV": 1.13, "least_direct_gap_with_spin_orbit_eV": 1.3}, "measured": ["Measured on AlSb (zincblende, F-43m): band gap 1.6 eV (0 K).", "Measured on AlSb (zincblende, F-43m): band gap 1.62 eV.", "Measured on AlSb (cubic, F-43m): band gap 1.62 eV (298 K).", "Measured on AlSb (F-43m): smallest direct gap 2.3 eV.", "Measured on AlSb (phase not stated): smallest direct gap 2.2 eV (77 K).", "Measured on AlSb (F-43m): smallest direct gap 2.22 eV (300 K, optical)."], "structure": {"cell": {"a": 7.489, "c": 4.374}, "sites": [["Al", "4f", 0.1721, 0.1721, 0], ["Sb", "4g", 0.1864, 0.8136, 0]], "relaxed_in": "r²SCAN+rVV10", "starting_structure": "a calculated one from the Alexandria database"}, "ground_state": {"method": "r²SCAN+rVV10", "program": "dft", "energy_above_hull_meV_per_atom": 84, "band_gap_eV": 1.07, "band_gap_with_spin_orbit_eV": 0.87, "magnetic_order": "none"}, "notes_on_the_results": {"notes": ["The remaining notes are on the crystal's structure and ground state.", "The crystal lies 84 meV per atom above another structure of this formula, a measured one (COD 9008832) in space group F-43m."]}, "run_times": {"this_property": ["HSE06 single point with band energies, 2 runs (8 atoms): 11 s (16 k-points, bands at 1 k-point) and 13 s (54 k-points, bands at 2 k-points) on 16 vCPUs (AMD EPYC).", "HSE06+SOC single point with band energies (8 atoms, 16 k-points, bands at 1 k-point): 42 s on 16 vCPUs (AMD EPYC).", "Together these used 18 vCPU-minutes."]}}